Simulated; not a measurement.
{"formula": "LuBO3", "space_group": "R-3c", "property": "quasiparticle band gap", "method": {"name": "G₀W₀ from r²SCAN with the DFT code's correction for the incomplete basis and the self-energy's off-diagonal terms, without phonons or spin–orbit coupling, but for the values that name the coupling", "program": "The DFT code, with the basis correction and the off-diagonal terms from", "known_error": "In our tests on 3 compounds of Lu, G₀W₀ from r²SCAN with the basis correction and the self-energy's diagonal alone was 0.5 eV (8%) wider than the one measured band gap, of 5.79 eV. It lay from 0 to 0.12 eV below the 2 measured optical gaps, which excitons can lower, and differed from them by 4% in the median. Spin–orbit coupling was included in 2 of those tests. This record also has the off-diagonal terms, which usually narrow the gaps of Lu's oxides. With them and with spin–orbit coupling, in one compound of Lu, G₀W₀ from r²SCAN was 0.1 eV (1%) wider than the one measured band gap, of 5.79 eV."}, "notes": ["For the gap with spin–orbit coupling, each band edge is moved as the coupling moves it in r²SCAN.", "r²SCAN puts lutetium's filled 4f level too high, so the change that the coupling makes there may be far too large.", "Excitons absorb light below this gap: by some tens of meV in a covalent semiconductor, by up to several tenths of an eV in an oxide, and by 1 to 4 eV where molecular ions or separate groups, such as NO₂⁻ or VO₄³⁻, hold them.", "Coordinates of k are in the reciprocal axes of the conventional cell.", "The remaining notes are on the crystal's structure and ground state.", "A real form can lie above another if it is made at high pressure or temperature. DFT can also misrank two forms, as r²SCAN puts rutile above anatase, and hcp Co above bcc."], "caution": "The crystal's structure or ground state is in some doubt; see the notes after the results.", "structure": {"cell": {"a": 4.915, "c": 16.156}, "sites": [["Lu", "6b", 0, 0, 0], ["B", "6a", 0, 0, 0.25], ["O", "18e", 0.2804, 0, 0.25]], "relaxed_in": "r²SCAN", "starting_structure": "a measured one from the Crystallography Open Database"}, "values": {"band_gap_eV": 8.06, "gap_type": "indirect", "valence_top_at": "zone-boundary point k = (0, 0.5, 1)", "conduction_bottom_at": "Γ", "least_direct_gap_eV": 8.36, "least_direct_gap_at": "Γ", "numerical_error_eV": 0.25, "quasiparticle_weight_at_valence_top": 0.8, "quasiparticle_weight_at_conduction_bottom": 0.86, "gap_between_the_same_states_in_r²SCAN_eV": 5.75, "gap_between_the_same_states_with_bare_exchange_eV": 16.7, "band_gap_with_spin_orbit_eV": 7.99, "least_direct_gap_with_spin_orbit_eV": 8.25}, "ground_state": {"method": "r²SCAN", "program": "dft", "energy_above_hull_meV_per_atom": 13, "band_gap_eV": 5.75, "magnetic_order": "none"}, "notes_on_the_results": {"notes": ["On 64 k-points, with the screening and the empty bands cut off at 100 eV, G₀W₀'s gap is an unconverged 7.65 eV between the two states that form the edges with the basis correction, but before the bands mix. Extrapolating the mesh, from 32 and 64 points, changes that by −0.01 eV. The DFT code's own correction for the incomplete basis, taken from two further runs on that finer mesh, one without it and one with it and with the program's own choice of bands and screening cutoff, changes it by +0.63 eV. The self-energy's off-diagonal terms, which let the bands mix, are from one more run on that mesh, and change the gap by −0.21 eV. The numerical error is about ±0.25 eV, mostly from the basis. The basis's share of that error isn't measured for this crystal, but is taken as 40% of the correction, and at least 0.25 eV. That of the mixing isn't estimated, and is left out.", "Leaving out phonons usually makes so wide a gap wider than the real one, but G₀W₀ itself can fall short here, and the two errors then partly cancel: against measured gaps with the phonons' narrowing removed, G₀W₀ from r²SCAN (with an extrapolated basis) was 0.3 eV too narrow in MgO and 0.9 in LiF.", "Where r²SCAN mixes Lu's filled 4f levels into the valence top, the off-diagonal terms can undo part of that and raise the top, though no second code has checked by how much.", "The weights Z, the gaps between the same states and any remark on the bands' order are for the states before they mix.", "The compact f levels of Lu converge very slowly with the basis in GW, so where they form a band edge, the gap rests on the DFT code's correction for that basis, and may be off by a few tenths of an eV. Its accuracy isn't established for Lu, where the error may be larger.", "The quasiparticle equation is linearised, but for the off-diagonal terms' effect, which is the difference between its roots with and without them. The weights Z are from the runs without the basis correction.", "The DFT code gives the quasiparticle levels and their correction for the basis, and our own scripts extrapolate them in k-points and interpolate them onto a denser mesh of k-points.", "The remaining notes are on the crystal's structure and ground state.", "The crystal lies 13 meV per atom above another structure of this formula, one built by analogy with a form of ErBO₃, in space group C2/c."]}, "run_times": {"this_property": ["G₀W₀@r²SCAN quasiparticle energies with their ground state, 2 runs (10 atoms, 302 bands, 100 eV screening cutoff): 18 s (32 k-points) and 36 s (4×4×4 k-mesh) on 4 vCPUs (Intel Xeon).", "r²SCAN single point with band energies (10 atoms, 108 k-points, bands at 9 k-points): 3 s on 4 vCPUs (Intel Xeon 6975P-C).", "G₀W₀@r²SCAN quasiparticle energies without the basis correction, with their ground state (10 atoms, 4×4×4 k-mesh, 302 bands, 100 eV screening cutoff): 56 s on 4 vCPUs (Intel Xeon).", "G₀W₀@r²SCAN quasiparticle energies with the basis correction, with their ground state (10 atoms, 4×4×4 k-mesh, 230 bands, 101 eV screening cutoff): 55 s on 4 vCPUs (Intel Xeon).", "G₀W₀@r²SCAN quasiparticle energies with the basis correction and off-diagonal terms, with their ground state (10 atoms, 4×4×4 k-mesh, 230 bands, 101 eV screening cutoff): 51 s on 4 vCPUs (Intel Xeon).", "r²SCAN+SOC single point with band energies (10 atoms, 108 k-points, with a search for the band edges over many further k-points): 14 s on 4 vCPUs (Intel Xeon 6975P-C).", "Together these used 16 vCPU-minutes."]}}